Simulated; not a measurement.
{"formula": "Sr2ScF7", "space_group": "P2_1/c", "property": "phonon spectrum", "method": {"name": "harmonic phonons by finite displacements in r²SCAN", "program": "The DFT code for the forces and phonopy 4.13 for the interpolation, with our own scripts for the force constants and sums", "known_error": "In our tests of r²SCAN on insulators without moments, the highest optical frequency at Γ, without any longitudinal shift, was typically 1.3% from the measured one (91 crystals) and the entropy at 298 K 1.2% (62), with nine in ten within about 6 and 4%, but one soft polar mode was 30% too low."}, "notes": ["The force constants are from frozen waves at 8 distinct wavevectors, on a superlattice that is at least 10 Å across.", "The LO–TO splitting is from Born charges and ε∞ found by perturbation theory with r²SCAN.", "The optical frequencies at Γ are without the shift of the longitudinal modes.", "The sums over the modes are given whether or not the crystal survives to each temperature, and leave out anharmonicity and thermal expansion.", "An instability between the calculated wavevectors could be missed, as could a weak one to a uniform strain.", "The Debye temperature is that of a Debye spectrum with the same mean frequency, and can lie far from the usual one, which rests on the sound waves.", "The dispersion's lines are in the reciprocal axes of the conventional cell, and run from Γ up to the wave that doubles the primitive cell. A point with * is interpolated, which is least sure for the lowest branches, and can make a real mode imaginary. At ζ = 0 the longitudinal modes have their shift for that direction. Only the lowest and the highest modes are listed, and … stands for the rest.", "Wavevectors q are in the reciprocal axes of the conventional cell.", "The remaining notes are on the crystal's structure and ground state.", "The gap of a halide in r²SCAN is typically 25 to 35% too narrow, by our tests."], "structure": {"cell": {"a": 5.426, "b": 12.186, "c": 8.233, "beta": 90.52}, "sites": [["Sr", "4e", 0.2369, 0.0618, 0.3238], ["Sr", "4e", 0.2366, 0.7204, 0.4469], ["Sc", "4e", 0.2791, 0.1257, 0.7854], ["F", "4e", 0.0156, 0.2457, 0.3048], ["F", "4e", 0.0166, 0.1048, 0.5918], ["F", "4e", 0.2029, 0.5381, 0.2893], ["F", "4e", 0.2067, 0.138, 0.0275], ["F", "4e", 0.3808, 0.574, 0.6279], ["F", "4e", 0.4905, 0.2309, 0.2963], ["F", "4e", 0.4908, 0.1051, 0.5762]], "relaxed_in": "r²SCAN", "starting_structure": "a calculated one from the Materials Project"}, "values": {"has_imaginary_modes": false, "highest_frequency_cm-1": 537, "optical_frequencies_at_gamma_cm-1": [72, 74, 84, 85, 85, 87, 93, 106, 106, 108, 109, 112, 115, 117, 119, 120, 121, 124, 128, 130, 131, 135, 142, 145, 148, 150, 154, 157, 160, 160, 163, 163, 165, 172, 172, 175, 178, 178, 183, 185, 189, 191, 191, 191, 192, 197, 199, 202, 203, 206, 206, 211, 216, 216, 220, 221, 230, 236, 242, 256, 256, 261, 264, 269, 269, 278, 281, 287, 288, 293, 298, 299, 303, 305, 312, 313, 313, 317, 317, 322, 327, 335, 336, 342, 347, 348, 348, 349, 352, 357, 358, 358, 363, 366, 368, 370, 370, 379, 383, 388, 392, 393, 396, 396, 405, 408, 414, 418, 432, 451, 452, 476, 479, 480, 482, 498, 516], "highest_longitudinal_frequency_at_gamma_cm-1": 537, "frequencies_at_zone_boundary_cm-1": {"q = (0, 1/2, 0)": [41, 41, 43, 43, 73, 73, 85, 85, 99, 99, 101, 101, 109, 109, 111, 111, 117, 117, 124, 124, 127, 127, 135, 135, 136, 136, 144, 144, 152, 152, 157, 157, 161, 161, 166, 166, 169, 169, 180, 180, 182, 182, 189, 189, 191, 191, 196, 196, 200, 200, 206, 206, 209, 209, 211, 211, 218, 218, 235, 235, 240, 240, 256, 256, 262, 262, 270, 270, 281, 281, 287, 287, 301, 301, 302, 302, 305, 305, 313, 313, 316, 316, 325, 325, 337, 337, 346, 346, 350, 350, 352, 352, 359, 359, 361, 361, 364, 364, 369, 369, 379, 379, 385, 385, 399, 399, 402, 402, 420, 420, 447, 447, 461, 461, 477, 477, 484, 484, 530, 530], "q = (1/2, 0, 0)": [47, 52, 57, 76, 85, 89, 90, 94, 96, 96, 101, 101, 102, 106, 112, 112, 113, 114, 117, 117, 122, 128, 133, 135, 136, 138, 143, 146, 146, 150, 150, 160, 165, 171, 174, 175, 176, 178, 179, 180, 184, 188, 189, 190, 194, 195, 197, 203, 208, 209, 210, 211, 215, 216, 220, 223, 232, 233, 239, 240, 246, 255, 263, 268, 270, 281, 281, 283, 284, 291, 292, 295, 295, 299, 304, 309, 310, 315, 317, 321, 323, 323, 326, 330, 333, 338, 338, 339, 339, 344, 350, 353, 354, 357, 358, 358, 362, 363, 369, 372, 372, 375, 377, 377, 396, 399, 400, 410, 426, 427, 433, 442, 443, 452, 462, 479, 480, 480, 493, 504], "q = (1/2, 0, 1/2)": [48, 48, 67, 67, 90, 90, 94, 94, 96, 96, 103, 103, 106, 106, 112, 112, 114, 114, 127, 127, 130, 130, 133, 133, 138, 138, 147, 147, 151, 151, 155, 155, 165, 165, 167, 167, 175, 175, 185, 185, 191, 191, 192, 192, 194, 194, 197, 197, 203, 203, 210, 210, 215, 215, 218, 218, 231, 231, 237, 237, 264, 264, 267, 267, 276, 276, 281, 281, 285, 285, 291, 291, 302, 302, 304, 304, 310, 310, 315, 315, 322, 322, 327, 327, 331, 331, 341, 341, 342, 342, 350, 350, 354, 354, 358, 358, 361, 361, 366, 366, 371, 371, 375, 375, 387, 387, 405, 405, 429, 429, 453, 453, 458, 458, 477, 477, 484, 484, 488, 488], "q = (1/2, 1/2, 1/2)": [49, 49, 65, 65, 85, 85, 92, 92, 99, 99, 104, 104, 108, 108, 116, 116, 123, 123, 123, 123, 127, 127, 133, 133, 141, 141, 141, 141, 155, 155, 156, 156, 163, 163, 167, 167, 174, 174, 184, 184, 187, 187, 193, 193, 198, 198, 199, 199, 203, 203, 205, 205, 214, 214, 218, 218, 233, 233, 237, 237, 264, 264, 265, 265, 272, 272, 283, 283, 288, 288, 292, 292, 299, 299, 302, 302, 309, 309, 317, 317, 322, 322, 327, 327, 335, 335, 336, 336, 348, 348, 349, 349, 355, 355, 356, 356, 362, 362, 365, 365, 373, 373, 374, 374, 393, 393, 406, 406, 429, 429, 436, 436, 459, 459, 476, 476, 490, 490, 490, 490], "q = (1/2, 1/2, 0)": [51, 51, 69, 69, 79, 79, 92, 92, 96, 96, 100, 100, 107, 107, 113, 113, 114, 114, 123, 123, 126, 126, 130, 130, 138, 138, 142, 142, 151, 151, 154, 154, 164, 164, 170, 170, 176, 176, 184, 184, 186, 186, 192, 192, 192, 192, 205, 205, 207, 207, 210, 210, 214, 214, 219, 219, 231, 231, 241, 241, 249, 249, 268, 268, 273, 273, 280, 280, 284, 284, 296, 296, 298, 298, 308, 308, 310, 310, 319, 319, 327, 327, 330, 330, 332, 332, 335, 335, 346, 346, 352, 352, 356, 356, 361, 361, 365, 365, 368, 368, 375, 375, 388, 388, 392, 392, 402, 402, 416, 416, 434, 434, 448, 448, 474, 474, 481, 481, 502, 502], "q = (0, 0, 1/2)": [59, 59, 64, 64, 80, 80, 86, 86, 89, 89, 100, 100, 102, 102, 105, 105, 117, 117, 127, 127, 129, 129, 137, 137, 141, 141, 144, 144, 150, 150, 158, 158, 164, 164, 165, 165, 171, 171, 180, 180, 186, 186, 186, 186, 190, 190, 193, 193, 199, 199, 202, 202, 206, 206, 213, 213, 216, 216, 225, 225, 251, 251, 258, 258, 261, 261, 264, 264, 274, 274, 288, 288, 302, 302, 304, 304, 312, 312, 313, 313, 317, 317, 322, 322, 333, 333, 346, 346, 353, 353, 355, 355, 362, 362, 363, 363, 367, 367, 370, 370, 376, 376, 383, 383, 397, 397, 402, 402, 416, 416, 419, 419, 468, 468, 478, 478, 504, 504, 529, 529], "q = (0, 1/2, 1/2)": [62, 62, 71, 71, 74, 74, 75, 75, 88, 88, 103, 103, 108, 108, 115, 115, 118, 118, 125, 125, 131, 131, 135, 135, 137, 137, 143, 143, 145, 145, 158, 158, 160, 160, 163, 163, 175, 175, 175, 175, 183, 183, 184, 184, 194, 194, 196, 196, 199, 199, 205, 205, 208, 208, 211, 211, 218, 218, 225, 225, 248, 248, 260, 260, 262, 262, 266, 266, 279, 279, 289, 289, 293, 293, 303, 303, 311, 311, 315, 315, 320, 320, 321, 321, 334, 334, 346, 346, 352, 352, 353, 353, 361, 361, 364, 364, 367, 367, 369, 369, 373, 373, 386, 386, 390, 390, 402, 402, 418, 418, 420, 420, 472, 472, 477, 477, 501, 501, 532, 532]}, "dispersion_cm-1": {"(ζ, 0, 0)": {"ζ = 0": [0, 0, 0, 72, 74, 84, 85, 85, 87, 93, 106, 107, 108, 109, 113, 115, 117, "…", 480, 482, 498, 511, 516], "ζ = 1/4*": [47, 48, 54, 67, 73, 73, 87, 91, 92, 94, 100, 100, 106, 110, 113, 113, "…", 479, 481, 485, 500, 509], "ζ = 1/2": [47, 52, 57, 76, 85, 89, 90, 94, 96, 96, 101, 101, 102, 106, 112, "…", 479, 480, 480, 493, 504]}, "(0, ζ, 0)": {"ζ = 0": [0, 0, 0, 73, 74, 84, 85, 85, 87, 93, 106, 107, 108, 109, 112, 115, 117, "…", 480, 482, 498, 516, 537], "ζ = 1/4*": [21, 22, 38, 60, 63, 84, 86, 92, 92, 98, 100, 105, 106, 107, 112, "…", 479, 481, 491, 522, 535], "ζ = 1/2": [41, 41, 43, 43, 73, 73, 85, 85, 99, 99, 101, 101, 109, 109, 111, 111, 117, 117, 124, 124, 127, 127, 135, 135, 136, 136, 144, 144, 152, 152, "…", 447, 447, 461, 461, 477, 477, 484, 484, 530, 530]}, "(0, 0, ζ)": {"ζ = 0": [0, 0, 0, 72, 74, 84, 85, 85, 87, 93, 106, 108, 109, 109, 114, 115, 117, "…", 480, 482, 498, 509, 537], "ζ = 1/4*": [31, 32, 54, 74, 81, 83, 83, 86, 88, 89, 94, 94, 107, 107, 114, "…", 480, 492, 510, 513, 535], "ζ = 1/2": [59, 59, 64, 64, 80, 80, 86, 86, 89, 89, 100, 100, 102, 102, 105, 105, 117, 117, 127, 127, 129, 129, 137, 137, 141, 141, 144, 144, 150, 150, "…", 419, 419, 468, 468, 478, 478, 504, 504, 529, 529]}}, "density_of_states": {"bin_width_cm-1": 40, "percent_of_modes": [0, 4, 11, 12, 13, 10, 7, 11, 12, 9, 5, 4, 3, 0]}, "mean_frequency_cm-1": 253, "mean_frequency_by_element_cm-1": {"Sr": 142, "Sc": 308, "F": 277}, "debye_temperature_of_the_mean_frequency_K": 486, "widest_gap_cm-1": 0, "zero_point_energy_meV_per_atom": 47.1, "vibrational_free_energy_meV_per_atom": {"50 K": 47, "100 K": 45, "200 K": 33, "298 K": 11, "600 K": -95, "1000 K": -293}, "vibrational_entropy_J_per_K_mol_atoms": {"50 K": 1.7, "100 K": 6.6, "200 K": 16.9, "298 K": 25.0, "600 K": 41.1, "1000 K": 53.5}, "isochoric_heat_capacity_J_per_K_mol_atoms": {"50 K": 3.9, "100 K": 10.7, "200 K": 18.7, "298 K": 21.7, "600 K": 24.0, "1000 K": 24.6}, "isochoric_specific_heat_at_298_K_J_per_g_K": 0.613, "mean_on_site_force_constant_N_per_m": {"Sr": 126, "Sc": 300, "F": 99}, "rms_displacement_along_one_axis_at_298_K_Å": {"Sr": 0.086, "Sc": 0.076, "F": 0.109}, "rms_displacement_along_one_axis_at_0_K_Å": {"Sr": 0.04, "Sc": 0.041, "F": 0.063}, "rms_displacement_by_axis_at_298_K_Å": {"Sr": {"a": 0.093, "b": 0.083, "c": 0.082}, "Sc": {"a": 0.078, "b": 0.075, "c": 0.076}, "F": {"a": 0.116, "b": 0.106, "c": 0.104}}}, "ground_state": {"method": "r²SCAN", "program": "dft", "energy_above_hull_meV_per_atom": 0, "magnetic_order": "none"}, "notes_on_the_results": {"notes": ["The zone's boundary is listed only where a wave doubles the cell. The softest mode there has 51% of its kinetic energy on Sr, 36% on F and 13% on Sc.", "The spectrum has no gap wider than 6 cm⁻¹."]}, "run_times": {"this_property": ["r²SCAN single point, 273 runs: from 14 s (40 atoms, 32 k-points) to 73 s (80 atoms, 16 k-points) on 16 vCPUs (AMD EPYC), summing to 2.8 h.", "r²SCAN DFPT permittivity and Born charges with their ground state (40 atoms, 24 k-points, further k-points of its own for the field's response): 25 s on 16 vCPUs (AMD EPYC).", "phonopy, phonon spectrum and thermal properties from given force constants (40 atoms): 12 s on 4 vCPUs (AMD EPYC).", "phonopy, phonon density of states from given force constants (40 atoms): 5 s on 4 vCPUs (AMD EPYC).", "phonopy, phonon dispersion from given force constants (40 atoms): 2 s on 4 vCPUs (AMD EPYC).", "Together these used 45 vCPU-hours."]}}